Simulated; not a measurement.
{"formula": "BaLaAu2Sn2", "space_group": "P-3m1", "property": "relaxed structure and formation energy", "method": {"name": "r²SCAN", "program": "our DFT code", "known_error": "On alloys and other crystals with few anions or none in our tests, it missed measured formation enthalpies by 0.05 eV per atom and volumes by 1.5% on average. Its competing phases and elements may have used any of our builds. Put on one zero, their energies agreed within 0.13 meV per atom in nine of ten, but about one magnetic run in fifty ended in another state."}, "notes": ["The values with spin–orbit coupling rest on a further run, with no atom moved and the spins started along c. All the others leave it out. In our tests on six compounds, our DFT code and VASP differed by 0.01 eV per atom on average in the coupling's effect on the formation energy.", "The hull is built from a list of measured and predicted phases of these elements, in the same method. Most of those were relaxed by a learned potential and then loosely by DFT, which in a few left the potential's cell as it was.", "In our tests the cohesive energies of 22 transition metals missed by 0.4 eV per atom on average, and a compound carries its elements' errors in proportion.", "The states at the Fermi level are averaged over about 0.1 eV.", "Our list of phases has no other structure of this formula, so none was compared.", "r²SCAN puts grey tin, the reference for Sn, about 0.1 eV per atom too far below white tin, the metal (against the real difference in Mehl et al., arXiv:2010.07168). So a metal's formation energy can be about 0.1 eV too high for each Sn atom, as our fit to measured intermetallics also finds, with a wide scatter. That changes its energy above the hull only where elemental Sn is a competing phase."], "caution": "Some of these results are doubtful; see the notes after them.", "structure": {"cell": {"a": 4.801, "c": 8.738}, "sites": [["Ba", "1a", 0, 0, 0], ["La", "1b", 0, 0, 0.5], ["Au", "2d", "1/3", "2/3", 0.2902], ["Sn", "2d", "1/3", "2/3", 0.7242]], "relaxed_in": "r²SCAN", "before_relaxation": {"source": "a calculated one from the Alexandria database", "space_group": "P-3m1", "cell": {"a": 4.909, "c": 8.373}, "sites": [["Ba", "1a", 0, 0, 0], ["La", "1b", 0, 0, 0.5], ["Au", "2d", "1/3", "2/3", 0.2993], ["Sn", "2d", "1/3", "2/3", 0.7121]]}}, "values": {"formation_energy_eV_per_atom": -0.867, "energy_above_hull_meV_per_atom": 15, "cohesive_energy_eV_per_atom": 4.09, "band_gap_eV": 0.0, "states_at_fermi_level_per_eV_per_atom": 0.44, "unenhanced_sommerfeld_coefficient_mJ_per_K2_per_mol_of_atoms": 1.04, "density_g_per_cm3": 8.64, "volume_Å3_per_atom": 29.07, "magnetic_order": "ferromagnetic", "kind_of_order_is_decided_in_this_method": false, "net_moment_μB_per_formula_unit": 0.59, "formation_energy_with_spin_orbit_eV_per_atom": -0.877, "band_gap_with_spin_orbit_eV": 0.0, "states_at_fermi_level_with_spin_orbit_per_eV_per_atom": 0.42, "dimensions_of_bonding": 3, "is_polar": false, "nearest_neighbours_Å": {"Au–Sn": 2.77, "La–Au": 3.32, "Ba–Sn": 3.67}, "neighbours": {"Ba": "6 Sn at 3.67 Å and 6 Au at 3.76 Å", "La": "6 Au at 3.32 Å and 6 Sn at 3.39 Å", "Au": "3 Sn at 2.77 Å, 3 La at 3.32 Å and 3 Ba at 3.76 Å", "Sn": "3 Au at 2.77 Å, 3 La at 3.39 Å and 3 Ba at 3.67 Å"}, "lowest_mixture_of_other_formulas": [{"formula": "BaAuSn", "space_group": "Imm2", "share_of_atoms": 0.5, "formation_energy_eV_per_atom": -0.807, "structure_is_from": "OQMD"}, {"formula": "LaAuSn", "space_group": "P6_3mc", "share_of_atoms": 0.5, "formation_energy_eV_per_atom": -0.956, "structure_is_from": "the Materials Project"}], "energy_above_that_mixture_meV_per_atom": 15}, "notes_on_the_results": {"notes": ["DFT reaches this structure both by itself and after a learned potential has taken the relaxation's first steps. No distortion of lower symmetry was looked for, except any that an order of spins or orbitals brings, so the crystal may be unstable against one.", "The formation energy is relative to bcc Ba, double hcp La, fcc Au and grey Sn.", "The relaxed crystal is itself among the listed phases, one from Alexandria.", "The magnetic order is undecided, since a rougher run with opposed spins, which are slight within the atomic spheres, ended near or below parallel spins and wasn't followed up. DFT often gives a metal weak moments that the real one lacks, so this one's may not be real."]}, "run_times": {"relaxation_and_ground_state": ["The learned potential PET-MAD, first guess at the structure, which DFT may not use (6 atoms): 9 s on 4 vCPUs (AMD EPYC).", "Our DFT code, r²SCAN single point, 9 runs (6 atoms): from 8 s (320 k-points, light settings) to 59 s (320 k-points, spin-polarised, light settings) on 4 vCPUs (AMD EPYC), summing to 2.9 min.", "Our DFT code, r²SCAN single point, 4 runs (12 atoms, spin-polarised, light settings): from 15 s (192 k-points) to 50 s (160 k-points) on 16 vCPUs (AMD EPYC), summing to 1.9 min.", "Our DFT code, r²SCAN relaxation, 2 runs (6 atoms, spin-polarised): 13 s (243 k-points, 6 steps) and 17 s (576 k-points, 5 steps) on 16 vCPUs (AMD EPYC).", "Our DFT code, r²SCAN relaxation, 2 runs (6 atoms): 12 s (144 k-points, 4 steps) and 22 s (288 k-points, 6 steps) on 4 vCPUs (AMD EPYC).", "Our DFT code, r²SCAN single point with band energies (6 atoms, 576 k-points, bands at 161 k-points, spin-polarised): 13 s on 16 vCPUs (AMD EPYC).", "Our DFT code, r²SCAN single point with density of states (6 atoms, 144 k-points, 1,152-point k-mesh for the density of states, spin-polarised): 14 s on 16 vCPUs (AMD EPYC).", "Our DFT code, r²SCAN+SOC single point with density of states (6 atoms, 144 k-points, 1,152-point k-mesh for the density of states): 24 s on 16 vCPUs (AMD EPYC).", "Together these used 66 vCPU-minutes."]}}